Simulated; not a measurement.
{"formula": "BaAuZn2Sn", "space_group": "I4mm", "property": "plasma frequency and Fermi velocity", "method": {"name": "r²SCAN", "program": "The DFT code and BoltzTraP2 26.3.1", "known_error": "In our tests on 28 metals, its plasma frequencies missed the measured ones by 13% in the median and were mostly too high, most of all in the magnets Fe and FeSn, at 1.7 and 2.6 times the measured."}, "notes": ["BoltzTraP2 interpolated the bands from 153 irreducible k-points. The sums over the Fermi surface are at 300 K, without spin–orbit coupling. The plasma frequency is Drude's, unscreened. All electrons are taken to have one mean free path λ, which isn't calculated. Correlations that make electrons heavier are left out."], "values": {"plasma_frequency_eV": 4.87, "rms_fermi_velocity_1e5_m_per_s": 7.71, "resistivity_times_mean_free_path_1e-16_ohm_m2": 16.7, "lowest_plasma_frequency_eV": 4.78, "highest_plasma_frequency_eV": 5.04, "resistivity_times_mean_free_path_along_best_axis_1e-16_ohm_m2": 15.8, "resistivity_times_mean_free_path_along_worst_axis_1e-16_ohm_m2": 18.6}, "structure": {"cell": {"a": 4.633, "c": 11.234}, "sites": [["Ba", "2a", 0, 0, 0], ["Au", "2a", 0, 0, 0.3713], ["Zn", "4b", 0, 0.5, 0.257], ["Sn", "2a", 0, 0, 0.6242]], "relaxed_in": "r²SCAN", "starting_structure": "a calculated one from the Open Quantum Materials Database"}, "ground_state": {"method": "r²SCAN", "program": "dft", "energy_above_hull_meV_per_atom": 29, "magnetic_order": "none"}, "notes_on_the_results": {"notes": ["The plasma frequency is 4.78 eV in the ab plane and 5.04 along c, with a root mean square of 4.87. On their own k-mesh, these sums have 0.37 states per eV and atom at the Fermi level.", "The resistivity times λ is 15.8 × 10⁻¹⁶ Ω m² in the ab plane and 18.6 along c, with a harmonic mean of 16.7."]}, "run_times": {"this_property": ["r²SCAN single point with band energies, 3 runs (5 atoms, 400 k-points): from 16 s (bands at 66 k-points) to 42 s (bands at 320 k-points) on 4 vCPUs (AMD EPYC), summing to 82 s.", "BoltzTraP2, band interpolation and Boltzmann transport, 2 runs (5 atoms, 3 bands): 8 s (153 irreducible k-points) and 10 s (66 irreducible k-points) on 4 vCPUs (Intel Xeon).", "Together these used 6.7 vCPU-minutes."]}}